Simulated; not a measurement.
{"formula": "Zr6InBi", "space_group": "Amm2", "property": "electric field gradients and quadrupole couplings", "method": {"name": "r²SCAN", "program": "dft", "known_error": "In our tests on 74 crystals, 83 quadrupole couplings of various elements lay typically 10% from the measured ones, and within 25% four times in five, though small ones can be far off."}, "notes": ["The gradients are for atoms at rest. Vzz is the tensor's principal value of largest size. A coupling is the size of eQVzz/h, for the isotope's tabulated quadrupole moment Q (Stone, IAEA, INDC(NDS)-0833, 2021, and for Bi arXiv:2503.19488). A site's number counts its element's sites in the structure's order. The gradients are calculated with harder PAW data than usual, which can change the gradients at elements other than Bi by about a tenth.", "Spin–orbit coupling is left out, which can move the gradients at and beside In and Bi. In our tests it moved some heavy elements' by next to nothing, and Bi's in Bi₂Se₃ by over half."], "caution": "Some of these results are doubtful; see the notes after them.", "structure": {"cell": {"a": 5.221, "b": 6.745, "c": 10.358}, "sites": [["Zr", "2a", 0, 0, 0], ["Zr", "2b", 0.5, 0, 0.2604], ["Zr", "4d", 0, 0.2288, 0.7262], ["Zr", "4e", 0.5, 0.228, 0.5352], ["In", "2a", 0, 0, 0.4612], ["Bi", "2b", 0.5, 0, 0.8002]], "relaxed_in": "r²SCAN", "starting_structure": "a calculated one from the Alexandria database"}, "values": {"sites": {"Zr1": {"Vzz_1e21_V_per_m2": 1.61, "asymmetry": 0.15, "isotope": "91Zr", "quadrupole_coupling_size_MHz": 6.86, "highest_NQR_line_MHz": 2.05}, "Zr2": {"Vzz_1e21_V_per_m2": 6.03, "asymmetry": 0.46, "isotope": "91Zr", "quadrupole_coupling_size_MHz": 25.7, "highest_NQR_line_MHz": 7.41}, "Zr3": {"Vzz_1e21_V_per_m2": 3.11, "asymmetry": 0.07, "isotope": "91Zr", "quadrupole_coupling_size_MHz": 13.2, "highest_NQR_line_MHz": 3.96}, "Zr4": {"Vzz_1e21_V_per_m2": 8.5, "asymmetry": 0.24, "isotope": "91Zr", "quadrupole_coupling_size_MHz": 36.2, "highest_NQR_line_MHz": 10.7}, "In": {"Vzz_1e21_V_per_m2": -2.17, "asymmetry": 0.22, "isotope": "115In", "quadrupole_coupling_size_MHz": 40.4, "highest_NQR_line_MHz": 6.71}, "Bi": {"Vzz_1e21_V_per_m2": -8.62, "asymmetry": 0.71, "Vzz_axis": "along c", "isotope": "209Bi", "quadrupole_coupling_size_MHz": 87.9, "highest_NQR_line_MHz": 14.0}}}, "ground_state": {"method": "r²SCAN", "program": "dft", "energy_above_hull_meV_per_atom": 39, "magnetic_order": "none"}, "notes_on_the_results": {"notes": ["By Löwdin's projections, Bi's p orbital along the axis of Vzz holds 1.21 electrons, and the two across it 1.21 each on average. These counts move charge from anions to cations, so they compare only between sites with like neighbours, and to about 0.03 electron. In our tests an imbalance of under 0.2 electron followed the gradient poorly.", "At Zr1, Zr2, Zr3, Zr4 and In, a coarser mesh of k-points may change the gradient by up to a quarter, or by 0.04 × 10²¹ V/m² where it is small.", "The remaining notes are on the crystal's structure and ground state.", "The crystal's relaxation moved far from the starting structure."]}, "run_times": {"this_property": ["r²SCAN single point with electric field gradients, 2 runs (8 atoms, 800 eV cutoff): 34 s (960 k-points) and 75 s (2,160 k-points) on 16 vCPUs (AMD EPYC).", "r²SCAN single point (8 atoms, 480 k-points): 40 s on 4 vCPUs (AMD EPYC).", "Together these used 32 vCPU-minutes."]}}